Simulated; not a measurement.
{"formula": "MgAu7", "space_group": "Fm-3m", "property": "electric field gradients and quadrupole couplings", "method": {"name": "r²SCAN", "program": "dft", "known_error": "These runs use's own PAW data, which differ from the ground state's."}, "notes": ["The gradients are for atoms at rest. Vzz is the tensor's principal value of largest size. A coupling is the size of eQVzz/h, for the isotope's tabulated quadrupole moment Q (Stone, IAEA, INDC(NDS)-0833, 2021). A site's number counts its element's sites in the structure's order.", "Spin–orbit coupling is left out, which can move the gradients at and beside Au. In our tests it moved some heavy elements' by next to nothing, and Bi's in Bi₂Se₃ by over half."], "caution": "The crystal's structure or ground state is in some doubt; see the notes after the results.", "values": {"sites": {"Mg": {"Vzz_1e21_V_per_m2": 0.0}, "Au1": {"Vzz_1e21_V_per_m2": 0.0}, "Au2": {"Vzz_1e21_V_per_m2": 10.4, "asymmetry": 0.05, "Vzz_axis": "along ⟨110⟩ (towards a neighbouring Mg)", "isotope": "197Au", "quadrupole_coupling_size_MHz": 137, "highest_NQR_line_MHz": 68.6}}}, "structure": {"cell": {"a": 8.235}, "sites": [["Mg", "4a", 0, 0, 0], ["Au", "4b", 0.5, 0.5, 0.5], ["Au", "24d", 0, 0.25, 0.25]], "relaxed_in": "r²SCAN", "starting_structure": "a calculated one from the Alexandria database"}, "ground_state": {"method": "r²SCAN", "program": "dft", "energy_above_hull_meV_per_atom": 31, "magnetic_order": "none"}, "notes_on_the_results": {"notes": ["By Löwdin's projections in the DFT code, Au2's d orbitals hold 9.78 electrons, and dxy + dx²−y² − (dxz + dyz)/2 − dz² is 0.00, with z along the axis of Vzz. These counts move charge from anions to cations, so they compare only between sites with like neighbours, and to about 0.03 electron. A positive imbalance makes Vzz more positive, but uneven p orbitals, which aren't counted, often outweigh it.", "The gradient at Au2 is less sure than the known error says. Those of linear gold(I) were 11 to 38% too small, and those of square-planar gold(III) up to 1.9 mm/s off, most of all where the measured one is near zero.", "The remaining notes are on the crystal's structure and ground state.", "Another structure of this formula, one built by analogy with a form of MnAu₇, in space group I4/mmm, lies 28 meV per atom below the crystal."]}, "run_times": {"this_property": ["r²SCAN single point with electric field gradients (8 atoms, 14×14×14 k-mesh): 61 s on 4 vCPUs (Intel Xeon).", "r²SCAN single point with electric field gradients on a coarser k-mesh as a check (8 atoms, 11×11×11 k-mesh): 9 s on 4 vCPUs (Intel Xeon).", "r²SCAN single point (8 atoms, 9×9×9 k-mesh): 12 s on 4 vCPUs (AMD EPYC).", "Together these used 5.5 vCPU-minutes."]}}